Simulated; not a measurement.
{"formula": "KMgAlH6", "space_group": "P312", "property": "refractive index and optical absorption", "method": {"name": "r²SCAN by independent particles, moved to HSE06's gap, without excitons, local fields, phonons or spin–orbit coupling", "program": "dft", "known_error": "In our tests on 54 crystals with direct gaps over 1.2 eV, it missed the refractive index measured below the gap by 3% on average, while Abbe numbers were about a quarter too high, and absorption near the edge was often only half the measured."}, "notes": ["The remaining notes are on the crystal's structure and ground state.", "The gap in r²SCAN is typically 20 to 30% too narrow, by our tests."], "values": {"refractive_index_at_long_wavelengths": 1.68, "electronic_permittivity": 2.81, "refractive_index_at_589_nm": 1.71, "refractive_index_at_589_nm_by_polarisation": {"across c": 1.73, "along c": 1.67}, "birefringence_at_long_wavelengths": 0.052, "birefringence_at_589_nm": 0.061, "abbe_number": 28, "onset_of_direct_absorption_at_1_per_μm_eV": 5.22, "onset_above_band_gap_eV": 1.04, "onset_of_direct_absorption_at_10_per_μm_eV": 5.63, "direct_absorption_at_589_nm_per_μm": 0, "efficiency_of_an_ideal_solar_cell_0.5_μm_thick_by_direct_absorption_percent": 0.0}, "structure": {"cell": {"a": 4.906, "c": 5.655}, "sites": [["K", "1a", 0, 0, 0], ["Mg", "1d", "1/3", "2/3", 0.5], ["Al", "1f", "2/3", "1/3", 0.5], ["H", "6l", 0.3902, 0.0282, 0.6775]], "relaxed_in": "r²SCAN", "starting_structure": "a calculated one from the Alexandria database"}, "ground_state": {"method": "r²SCAN", "program": "dft", "energy_above_hull_meV_per_atom": 17, "magnetic_order": "none"}, "notes_on_the_results": {"notes": ["Every transition is moved up by 0.60 eV, which makes the least direct gap 4.19 eV, as in HSE06. That is also its band gap, to within 0.02 eV.", "The transition across r²SCAN's least direct gap, at Γ, is weak: its Kane energy 2|p|²/m is 0.01 eV, as a mean over polarisations (0.02 across c and 0.00 along c). That is summed over the 2 transitions within about 0.03 eV of the lowest. The first transition at that point whose mean Kane energy is 1 eV or more lies 1.97 eV higher.", "Direct absorption that is under 1 per μm, but can still matter in a thick piece, begins at the least direct gap of 4.19 eV.", "The polarisations' onsets lie close together: their spread, from where one reaches 1 per μm to where all do, is 0.05 eV.", "Up to 11 eV, the mean ε₂, smoothed by 0.1 eV, has a peak of 8.2 at 8.3 eV.", "The onsets share the error of HSE06's gap. In our tests on crystals other than halides to which it gave 4 to 6 eV, HSE06 missed 14 measured band gaps by 0.4 eV on average, nearly always too narrow, and 28 edges of absorption by as much, either way."]}, "run_times": {"this_property": ["HSE06 single point with band energies (9 atoms, 4×4×4 k-mesh, bands at 2 k-points): 14 s on 16 vCPUs (Intel Xeon).", "r²SCAN single point with independent-particle optics (9 atoms, 150 k-points, 75-point k-mesh for the optics, 41 bands, k·p interpolation between the k-points): 28 s on 4 vCPUs (Intel Xeon).", "r²SCAN single point with independent-particle optics (9 atoms, 150 k-points, 1 k-point for the optics, 16 empty bands): 11 s on 4 vCPUs (Intel Xeon).", "Together these used 6.3 vCPU-minutes."]}}